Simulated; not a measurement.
{"property": "formation energy and charge levels of a defect in a 2D semiconductor or insulator", "host": "monolayer SnS₂ (1T)", "formula": "SnS2", "defect": "N on a site of S", "symbol": "N_S", "series": ["Atoms on a site of S, in monolayer SnS₂, with what is put in changing", "Monolayers with N on the site of an anion, with the host changing"], "method": "Plane-wave PAW DFT in our DFT code, on a free-standing monolayer that repeats only in its plane, with no symmetry and no vibrations. r²SCAN+rVV10 made 66 rough relaxations in a cell of 36 sites at one k-point, from different sites, remade bonds, random moves and net spins, and from the lowest neutral shapes among 120 relaxations in the learned potential PET-MAD and in another. r²SCAN+rVV10 relaxed the lowest few at each charge in the main cell of 108 sites at Γ, and HSE06, which has no dispersion here, relaxed the lowest few of those, and each charge's shape at the next. r²SCAN+rVV10 also tried HSE06's lowest. rev-vdW-DF2 relaxed only r²SCAN+rVV10's lowest, or failing that HSE06's. Each of these three functionals has its own lattice, which is held. Forces were brought under 0.025 eV/Å. The charges from −2 to +2 were tried. The screened hybrid is a single point on HSE06's structure. It is r²SCAN with a share of exact exchange that follows the sheet's calculated screening, from 13% at short range to 100% at long range. Spin–orbit coupling is only in the values that name it, which are single points with any moment along the normal. Each listed charge's lowest state in the main cell was tested by our DFT code's search for lower electronic states. A charged cell is corrected to a lone defect by our own form of the dielectric-slab correction (after Komsa and others, Phys. Rev. X 4, 031044), with r²SCAN+rVV10's static polarisabilities and the far atoms' potentials.", "lab_check_and_known_error": "This kind missed its lab check for levels, sites and ionisation energies, and passed it for the type of doping. The levels were measured by tunnelling in Mo and W dichalcogenides on substrates, while these sheets are free, and are themselves uncertain by 0.1 to 0.35 eV. With spin–orbit shifts added, HSE06's one-electron levels missed 21 measured depths by 0.30 eV on average (14% of the gap, against a mark of 10%), mostly by being shallower, and ordered 87% of clearly different pairs rightly. Its charge transition levels missed 12 by 0.29 eV (15%), the screened hybrid's by 0.27 (14%), and both ordered only 55% rightly. HSE06 had the measured type of doping in 24 of 26 cases, and the site, shape or spin in 10 of 14, some of them measured on thicker crystals, and two hosts' ionisation energies missed by 3% on average. Before doubtful measurements were set aside those were 25 of 29, 10 of 15 and, for three hosts, 6%. No formation energy was checked against a measurement. In r²SCAN+rVV10, and mostly in Mo and W dichalcogenides, a cell about twice as large moved formation energies and levels by 0.02 eV on average (under 1% of the mean energy or gap), though a shallow carrier's can move by 0.2. In that functional VASP repeated 49 formation energies to 0.02 eV on average (0.7% of their mean size), and 99 levels to under 0.01 eV (0.3% of the gap). In 59 cases from across this kind, a search with three times the starts found an HSE06 state that was over 0.1 eV lower (4% of a typical gap) at 10 of 195 charges, by up to 0.85 eV, though at none in a Mo or W dichalcogenide.", "definitions": "A defect counts as named while its guests stay near their sites and no other atom leaves its own by most of a bond. Other defects of the same atoms, such as swaps, weren't searched in full. Charge transition levels are thermodynamic, between the lowest shapes and spins found at each charge, and include the weakly screened energy of charging a sheet in vacuum. Of the band gaps, only the screened hybrid's and G₀W₀'s have that energy too, so a level just beyond another method's edge (a negative depth) can be inside a free sheet's gap. The screened hybrid's depths can be a few tenths of an eV too large, as its gap is mostly wider than G₀W₀'s and lacks spin–orbit coupling. A substrate or a dielectric would narrow the gap, and make donors and acceptors shallower. A carrier spreads over the cell if its mean weight on the outer half of the atoms is over 60% of that on all. A charge that is only such a carrier isn't counted, and a method that doesn't hold a charge has no value for its levels. A defect that is positive at mid-gap acts as a donor, and one that is negative as an acceptor, while a neutral one may still be a deep trap. There two charges are given where a level lies within 0.1 eV, and a neutral defect's spread carrier counts as given up. The screening length is 2π times the in-plane polarisability. One-electron levels are Kohn–Sham eigenvalues above that method's valence band, aligned by the far atoms with no charge correction. They're among the ten bands on either side of the last filled one, less those that spread over the cell. Without spin or spin–orbit coupling each holds two electrons. HSE06's solid reservoirs have r²SCAN+rVV10's cells, which are scaled to its own minimum unless they hold layers, chains or molecules. In a limit that is rich in one of the host's elements, the monolayer sets the other's, and no further compound is considered. A method in which the monolayer is unstable against its elements has no such limits. Heights count from the bent sheet, and nearest atoms are in Å from the defect's middle, with z along the normal. Moments are Hirshfeld's. A small v is a vacancy.", "notes": ["At the charge -2, r²SCAN+rVV10 didn't hold a further electron at the defect.", "The charge +3 wasn't tried, and may be stable too.", "In HSE06 the charge +2 is stable over less than 0.15 eV, which is within the method's error."], "host_values": {"lattice_constants_Å": {"HSE06": [3.66], "r²SCAN+rVV10": [3.655], "rev-vdW-DF2": [3.683]}, "bonds_in_HSE06_Å": {"Sn–S": [2.56]}, "band_gap_eV": {"HSE06": 2.52, "screened hybrid": 3.58, "r²SCAN+rVV10": 1.95, "rev-vdW-DF2": 1.48, "r²SCAN+rVV10 with spin–orbit coupling": 1.96, "G₀W₀ from r²SCAN, on HSE06's structure": 3.38}, "valence_band_from_the_vacuum_eV": {"HSE06": -7.44, "screened hybrid": -8.03, "r²SCAN+rVV10": -7.11, "rev-vdW-DF2": -6.95, "r²SCAN+rVV10 with spin–orbit coupling": -7.11}, "static_screening_length_in_r²SCAN+rVV10_Å": 46.2, "carriers_trapped_by_the_perfect_sheet": {"about": "In the same cells and methods, the sheet with no defect was searched for a pair of holes or of electrons that traps itself, from joined atoms and broken bonds, and in HSE06 for a single carrier, from a few distortions. A positive depth means that they are lower trapped than in the band, and a negative one that the state is metastable. No barrier to trapping was calculated, and none of this was checked against a measurement.", "states": [{"carriers": "two holes", "structure_in_HSE06": "Of the host's atoms, these have drawn together: S–S from 3.66 to 2.11 Å. Of the host's atoms, these have drawn apart: S–Sn from 2.56 to 3.73 Å and S–Sn from 2.56 to 3.74 Å. The sheet bends by 0.2 Å across the cell.", "transition": "(+2/0)", "above_the_valence_band_eV": {"HSE06": 0.08, "screened hybrid": 0.51, "r²SCAN+rVV10": -0.37}}]}, "formation_energy_eV_per_formula_unit": {"HSE06": -1.36, "r²SCAN+rVV10": -1.38, "rev-vdW-DF2": -1.11}}, "formation_energy_when_neutral_eV": {"from N₂ gas and α-S": {"HSE06": 3.0, "r²SCAN+rVV10": 2.72, "rev-vdW-DF2": 2.77}, "on the two limits": "They are lower bounds, since a guest's own compounds with the host's elements may form first, which can raise them by several eV.", "Sn-rich, with N from N₂ gas": {"HSE06": 2.32, "r²SCAN+rVV10": 2.03, "rev-vdW-DF2": 2.22}, "S-rich, with N from N₂ gas": {"HSE06": 3.0, "r²SCAN+rVV10": 2.72, "rev-vdW-DF2": 2.77}}, "charge_with_the_Fermi_level_at_mid_gap": {"HSE06": "0", "screened hybrid": "0", "r²SCAN+rVV10": "0", "rev-vdW-DF2": "0"}, "charges_stable_within_the_gap": {"HSE06": [2, 1, 0, -1], "screened hybrid": [2, 0, -1]}, "charge_transition_levels": [{"transition": "(+2/+1)", "caution": "Some of these results are doubtful; see the notes after them.", "from_the_vacuum_eV": {"HSE06": -7.19, "screened hybrid": -7.23, "r²SCAN+rVV10": -7.22, "rev-vdW-DF2": -7.3, "r²SCAN+rVV10 with spin–orbit coupling": -7.22}, "above_the_valence_band_eV": {"HSE06": 0.25, "screened hybrid": 0.79, "r²SCAN+rVV10": -0.11, "rev-vdW-DF2": -0.36, "r²SCAN+rVV10 with spin–orbit coupling": -0.11}, "below_the_conduction_band_eV": {"HSE06": 2.27, "screened hybrid": 2.79, "r²SCAN+rVV10": 2.06, "rev-vdW-DF2": 1.84, "r²SCAN+rVV10 with spin–orbit coupling": 2.07}, "notes_on_the_results": {"caution": ["In HSE06 the perfect sheet's own level for trapped holes is deeper than this one or within 0.2 eV of it, so in this step the defect holds them little better, if at all. At the charge +1 the same atoms were 0.6 eV lower as another defect, in HSE06, which isn't counted. In the screened hybrid the charge +1 is never the lowest (negative U)."]}}, {"transition": "(+1/0)", "caution": "Some of these results are doubtful; see the notes after them.", "from_the_vacuum_eV": {"HSE06": -6.99, "screened hybrid": -7.31, "r²SCAN+rVV10": -7.25, "rev-vdW-DF2": -6.75, "r²SCAN+rVV10 with spin–orbit coupling": -7.25}, "above_the_valence_band_eV": {"HSE06": 0.45, "screened hybrid": 0.71, "r²SCAN+rVV10": -0.14, "rev-vdW-DF2": 0.19, "r²SCAN+rVV10 with spin–orbit coupling": -0.14}, "below_the_conduction_band_eV": {"HSE06": 2.07, "screened hybrid": 2.87, "r²SCAN+rVV10": 2.09, "rev-vdW-DF2": 1.29, "r²SCAN+rVV10 with spin–orbit coupling": 2.09}, "notes_on_the_results": {"caution": ["At the charge +1 the same atoms were 0.6 eV lower as another defect, in HSE06, which isn't counted. In the screened hybrid the charge +1 is never the lowest (negative U)."]}}, {"transition": "(0/-1)", "from_the_vacuum_eV": {"HSE06": -5.87, "screened hybrid": -5.88, "r²SCAN+rVV10": -5.86, "rev-vdW-DF2": -6.02, "r²SCAN+rVV10 with spin–orbit coupling": -5.86}, "above_the_valence_band_eV": {"HSE06": 1.57, "screened hybrid": 2.15, "r²SCAN+rVV10": 1.25, "rev-vdW-DF2": 0.93, "r²SCAN+rVV10 with spin–orbit coupling": 1.25}, "below_the_conduction_band_eV": {"HSE06": 0.95, "screened hybrid": 1.43, "r²SCAN+rVV10": 0.7, "rev-vdW-DF2": 0.56, "r²SCAN+rVV10 with spin–orbit coupling": 0.7}}, {"transition": "(+2/0)", "from_the_vacuum_eV": {"HSE06": -7.09, "screened hybrid": -7.27, "r²SCAN+rVV10": -7.24, "rev-vdW-DF2": -7.03, "r²SCAN+rVV10 with spin–orbit coupling": -7.23}, "above_the_valence_band_eV": {"HSE06": 0.35, "screened hybrid": 0.75, "r²SCAN+rVV10": -0.13, "rev-vdW-DF2": -0.08, "r²SCAN+rVV10 with spin–orbit coupling": -0.12}, "below_the_conduction_band_eV": {"HSE06": 2.17, "screened hybrid": 2.83, "r²SCAN+rVV10": 2.08, "rev-vdW-DF2": 1.57, "r²SCAN+rVV10 with spin–orbit coupling": 2.08}}], "agreement_of_the_methods": "HSE06, r²SCAN+rVV10 and rev-vdW-DF2 agree on the sign of the formation energy from the elements, and span 0.28 eV, or 9% of the largest. HSE06, screened hybrid, r²SCAN+rVV10 and rev-vdW-DF2 agree on its charge at mid-gap. From the vacuum, the 4 functionals' (+2/+1) levels span 0.11 eV, or 4% of HSE06's gap. From the vacuum, the 4 functionals' (+1/0) levels span 0.56 eV, or 22% of HSE06's gap. From the vacuum, the 4 functionals' (0/-1) levels span 0.16 eV, or 6% of HSE06's gap. From the vacuum, the 4 functionals' (+2/0) levels span 0.24 eV, or 10% of HSE06's gap.", "states": [{"charge": 2, "method": "HSE06", "net_spin_μB": 1, "structure": "One S lies 0.31 Å outwards and 1.08 Å sideways from a site of S, with 1 N at 1.64 Å and 2 Sn at 2.69 and 2.84 Å. From it, that site's other neighbours are 1 Sn at 3.90 Å. One N lies 0.36 Å inwards and 1.16 Å sideways from a site of S, with 1 S at 1.64 Å and 2 Sn at 2.19 and 2.28 Å. From it, that site's other neighbours are 1 Sn at 3.76 Å. Those two sites are 3.66 Å apart, in one plane of atoms. The sheet bends by 0.3 Å across the cell.", "largest_moments_μB": ["N 0.46", "S 0.29", "S 0.12"], "Bader_charges_e": ["S +0.28", "N -1.26"], "one_electron_levels_in_the_gap_eV": {"HSE06": ["0.18: up, filled, 81% on S, 10% on N, 9% on Sn", "0.33: down, filled, 78% on S, 13% on N, 10% on Sn", "1.79: down, empty, 55% on S, 30% on N, 15% on Sn"], "r²SCAN+rVV10 with spin–orbit coupling": ["0.18: filled", "0.32: filled", "1.09: empty"]}, "charge_correction_eV": 2.39, "nearest_atoms": ["S -1.37 -0.12 1.63", "N 0.12 -0.07 0.96", "Sn -0.45 1.31 -0.65", "Sn 1.07 -1.97 0.12", "Sn -2.37 -2.08 0.08", "S -0.68 -1.01 -1.62", "Sn -4.43 1.34 -0.30", "Sn 3.32 1.38 -0.37", "S -0.62 -3.21 1.54", "S -0.53 3.20 1.07", "S 2.89 -0.83 -1.31", "S -4.15 -0.88 -1.34", "S -4.15 3.26 1.25", "S 2.99 -2.89 1.54", "S 3.02 3.27 1.21", "S -6.00 0.26 1.40", "S 4.85 0.30 1.37", "S -4.22 -2.97 1.53", "S -2.47 2.26 -1.71", "S 1.42 2.35 -1.83"]}, {"charge": 1, "method": "HSE06", "net_spin_μB": 0, "structure": "One S lies 0.34 Å outwards and 1.13 Å sideways from a site of S, with 1 N at 1.70 Å and 2 Sn at 2.58 and 2.81 Å. From it, that site's other neighbours are 1 Sn at 3.95 Å. One N lies 0.34 Å inwards and 1.07 Å sideways from a site of S, with 1 S at 1.70 Å and 2 Sn at 2.10 and 2.20 Å. From it, that site's other neighbours are 1 Sn at 3.67 Å. Those two sites are 3.66 Å apart, in one plane of atoms. The sheet bends by 0.3 Å across the cell.", "Bader_charges_e": ["S +0.04", "N -1.31"], "one_electron_levels_in_the_gap_eV": {"HSE06": ["0.58: filled, 76% on S, 13% on N, 11% on Sn", "0.69: filled, 64% on S, 26% on N, 10% on Sn"], "r²SCAN+rVV10 with spin–orbit coupling": ["0.56 (×2): filled", "0.71 (×2): filled"]}, "charge_correction_eV": 0.58, "nearest_atoms": ["S -0.16 -0.18 1.66", "N 1.39 -0.03 0.98", "Sn 0.77 1.18 -0.62", "Sn 2.22 -1.89 0.15", "Sn -1.17 -1.94 0.06", "Sn -3.23 1.32 -0.33", "Sn 4.50 1.39 -0.35", "S 0.50 -1.05 -1.73", "S 0.57 -3.20 1.55", "S 0.66 3.20 1.09", "S 4.10 -0.82 -1.31", "S -2.98 3.25 1.25", "S 4.18 -2.87 1.55", "S -3.03 -0.87 -1.43", "S 4.23 3.29 1.23", "S -4.81 0.27 1.37", "S 6.04 0.32 1.39", "S -3.06 -2.94 1.50", "S -1.25 2.24 -1.67", "S 2.59 2.35 -1.80"]}, {"charge": 0, "method": "HSE06", "net_spin_μB": 1, "structure": "One N lies 0.74 Å inwards from a site of S, with 3 Sn at 2.19 Å.", "largest_moments_μB": ["N 0.80"], "Bader_charges_e": ["N -1.09"], "one_electron_levels_in_the_gap_eV": {"HSE06": ["2.17: down, empty, 67% on N, 25% on S, 8% on Sn"], "r²SCAN+rVV10 with spin–orbit coupling": ["1.41: empty"]}, "nearest_atoms": ["N 0.00 0.00 0.61", "Sn 0.00 -2.06 -0.14", "Sn -1.78 1.03 -0.14", "Sn 1.78 1.03 -0.14", "S -1.88 -1.08 -1.61", "S 0.00 2.16 -1.61", "S 1.88 -1.08 -1.61", "S -1.79 3.10 1.36", "S 1.80 -3.10 1.36", "S 1.79 3.10 1.36", "S -1.79 -3.10 1.37", "S -3.58 0.00 1.37", "S 3.58 0.00 1.36"], "next_states_found": [{"higher_by_eV": {"HSE06": 1.46}, "net_spin_μB": 1, "structure": "One S lies 0.26 Å outwards and 1.10 Å sideways from a site of S, with 1 N at 1.69 Å and 2 Sn at 2.59 and 2.84 Å. From it, that site's other neighbours are 1 Sn at 3.54 Å. One N lies 0.39 Å inwards and 1.12 Å sideways from a site of S, with 1 S at 1.69 Å and 2 Sn at 2.10 and 2.21 Å. From it, that site's other neighbours are 1 Sn at 3.68 Å. Those two sites are 3.66 Å apart, in one plane of atoms. The sheet bends by 0.3 Å across the cell."}]}, {"charge": -1, "method": "HSE06", "net_spin_μB": 0, "structure": "One N lies 0.66 Å inwards from a site of S, with 3 Sn at 2.10 Å.", "Bader_charges_e": ["N -1.47"], "one_electron_levels_in_the_gap_eV": {"HSE06": ["0.12 (×2): filled, 86% on S, 8% on Sn, 6% on N", "0.48: filled, 60% on N, 34% on S, 6% on Sn"], "r²SCAN+rVV10 with spin–orbit coupling": ["0.05 (×2): filled", "0.13 (×4): filled", "0.69 (×2): filled"]}, "charge_correction_eV": 0.61, "nearest_atoms": ["N 0.00 0.00 0.68", "Sn 1.68 0.97 -0.12", "Sn 0.00 -1.94 -0.12", "Sn -1.68 0.97 -0.12", "S 1.92 -1.11 -1.65", "S 0.00 2.22 -1.65", "S -1.92 -1.11 -1.65", "S 1.80 -3.10 1.36", "S -1.80 -3.10 1.36", "S -1.78 3.11 1.36", "S 3.59 -0.01 1.36", "S 1.78 3.11 1.36", "S -3.59 -0.01 1.36"]}], "lowest_neutral_shapes_of_the_search": [{"method": "r²SCAN+rVV10, roughly, in the small cell", "above_the_lowest_eV": 0.0, "net_spin_μB": 1, "structure": "One N lies 0.73 Å inwards from a site of S, with 3 Sn at 2.19 Å."}, {"method": "r²SCAN+rVV10, roughly, in the small cell", "above_the_lowest_eV": 1.64, "net_spin_μB": 1, "structure": "One S lies 0.27 Å outwards and 1.11 Å sideways from a site of S, with 1 N at 1.70 Å and 2 Sn at 2.62 and 2.83 Å. From it, that site's other neighbours are 1 Sn at 3.54 Å. One N lies 0.38 Å inwards and 1.08 Å sideways from a site of S, with 1 S at 1.70 Å and 2 Sn at 2.12 and 2.23 Å. From it, that site's other neighbours are 1 Sn at 3.63 Å. Those two sites are 3.66 Å apart, in one plane of atoms. The sheet bends by 0.2 Å across the cell."}], "run_times": ["r²SCAN+rVV10 single point in our DFT code (36 atoms): 12 s on 4 vCPUs (AMD EPYC).", "r²SCAN+rVV10 rough relaxations of the search, up to eight in turn, in our DFT code, 15 runs (36 atoms): 52 to 1,295 s each on 4 vCPUs (AMD EPYC, Intel Xeon).", "relaxations with a learned potential, and not DFT (36 atoms): 11 s on one shared H100.", "relaxations with the learned potential PET-MAD, and not DFT (36 atoms): 92 s on 16 vCPUs (AMD EPYC).", "r²SCAN+rVV10 single point in our DFT code, 6 runs (108 atoms): 35 to 133 s each on 16 vCPUs (AMD EPYC).", "r²SCAN+rVV10 relaxation in our DFT code, 8 runs (108 atoms): 97 to 389 s each on 16 vCPUs (AMD EPYC, Intel Xeon).", "HSE06 single point in our DFT code (108 atoms): 15 s on one H200.", "HSE06 relaxation in our DFT code, 9 runs (108 atoms): 14 to 30 s each on one H100.", "HSE06 relaxation in our DFT code, 2 runs (108 atoms): 16 to 26 s each on one H200.", "HSE06 search for a lower electronic state in our DFT code, 4 runs (108 atoms): 33 to 44 s each on one H100.", "r²SCAN+rVV10 search for a lower electronic state in our DFT code, 4 runs (108 atoms): 160 to 225 s each on 16 vCPUs (AMD EPYC, Intel Xeon).", "screened hybrid single point in our DFT code (108 atoms): 28 s on one H200.", "screened hybrid single point with a search for a lower electronic state in our DFT code, 4 runs (108 atoms): 42 to 110 s each on one H200.", "rev-vdW-DF2 single point in our DFT code (108 atoms): 37 s on 16 vCPUs (AMD EPYC).", "rev-vdW-DF2 relaxation with a search for a lower electronic state in our DFT code, 4 runs (108 atoms): 108 to 215 s each on 16 vCPUs (AMD EPYC).", "r²SCAN+rVV10 spin–orbit single point in our DFT code (108 atoms): 14 s on one H200.", "r²SCAN+rVV10 spin–orbit single point with a search for a lower electronic state in our DFT code, 4 runs (108 atoms): 11 to 27 s each on one H200."]}